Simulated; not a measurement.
{"formula": "Ca3CoScO6", "space_group": "R-3c", "property": "Bader charges", "method": {"name": "r²SCAN+U (U = 2.3 eV on Co), with Bader's analysis of the density", "program": "our DFT code", "known_error": "In our tests on over 100 crystals, our DFT code's and VASP's mean charges of an element differed by 0.01 e in the median, and by about 0.3 e at most, in perchlorates, where our DFT code's match a calculation with all the electrons."}, "notes": ["A Bader charge is not an oxidation state: in a salt it's usually smaller, and in an alloy it also counts how the atoms share the space.", "Our own script averages the atoms' charges, and gives any maximum of the density on a bond between two like atoms of a non-metal or metalloid to those atoms.", "The remaining notes are on the crystal's structure and ground state.", "In a compound of low-spin Fe, Co or Ni without moments, the gap in r²SCAN+U can be too wide as well as too narrow."], "values": {"mean_charges_e": {"Ca": 1.57, "Co": 1.4, "Sc": 1.99, "O": -1.35}, "mean_basin_volumes_Å3": {"Ca": 11.3, "Co": 7.1, "Sc": 8.7, "O": 12.9}}, "structure": {"cell": {"a": 9.146, "c": 10.512}, "sites": [["Ca", "18e", 0.3682, 0, 0.25], ["Co", "6b", 0, 0, 0], ["Sc", "6a", 0, 0, 0.25], ["O", "36f", 0.0232, 0.178, 0.3881]], "relaxed_in": "r²SCAN+U (U = 2.3 eV on Co)", "starting_structure": "a calculated one from the Materials Project"}, "ground_state": {"method": "r²SCAN+U", "program": "our DFT code", "energy_above_hull_meV_per_atom": 0, "magnetic_order": "none"}, "run_times": {"this_property": ["Our DFT code, r²SCAN+U single point with Bader charges (22 atoms, 175 k-points): 39 s on 4 vCPUs (Intel Xeon)."]}}